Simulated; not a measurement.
{"formula": "Mg2Au4InSn", "space_group": "R-3m", "property": "plasma frequency and Fermi velocity", "method": {"name": "r²SCAN", "program": "The DFT code and BoltzTraP2 26.3.1", "known_error": "In our tests on 28 metals, its plasma frequencies missed the measured ones by 13% in the median and were mostly too high, most of all in the magnets Fe and FeSn, at 1.7 and 2.6 times the measured."}, "notes": ["BoltzTraP2 interpolated the bands from 1030 irreducible k-points. The sums over the Fermi surface are at 300 K, without spin–orbit coupling. The plasma frequency is Drude's, unscreened. All electrons are taken to have one mean free path λ, which isn't calculated. Correlations that make electrons heavier are left out."], "structure": {"cell": {"a": 4.748, "c": 23.402}, "sites": [["Mg", "6c", 0, 0, 0.2501], ["Au", "6c", 0, 0, 0.1229], ["Au", "6c", 0, 0, 0.3724], ["In", "3a", 0, 0, 0], ["Sn", "3b", 0, 0, 0.5]], "relaxed_in": "r²SCAN", "starting_structure": "a calculated one from the Alexandria database"}, "values": {"plasma_frequency_eV": 6.38, "rms_fermi_velocity_1e5_m_per_s": 10.6, "resistivity_times_mean_free_path_1e-16_ohm_m2": 13.5, "lowest_plasma_frequency_eV": 6.25, "highest_plasma_frequency_eV": 6.44, "resistivity_times_mean_free_path_along_best_axis_1e-16_ohm_m2": 13.3, "resistivity_times_mean_free_path_along_worst_axis_1e-16_ohm_m2": 13.8}, "ground_state": {"method": "r²SCAN", "program": "dft", "energy_above_hull_meV_per_atom": 86, "magnetic_order": "none"}, "notes_on_the_results": {"notes": ["The plasma frequency is 6.44 eV in the ab plane and 6.25 along c, with a root mean square of 6.38. On their own k-mesh, these sums have 0.26 states per eV and atom at the Fermi level.", "The resistivity times λ is 13.3 × 10⁻¹⁶ Ω m² in the ab plane and 13.8 along c, with a harmonic mean of 13.5."]}, "run_times": {"this_property": ["r²SCAN single point with band energies, 2 runs (8 atoms, 338 k-points): 17 s (bands at 58 k-points) and 22 s (bands at 144 k-points) on 4 vCPUs (AMD EPYC).", "r²SCAN single point with band energies, 5 runs (8 atoms, 338 k-points): from 11 s (bands at 320 k-points) to 20 s (bands at 1,030 k-points) on 16 vCPUs (AMD EPYC), summing to 73 s.", "BoltzTraP2, band interpolation and Boltzmann transport, 4 runs (8 atoms, 6 bands): from 9 s (58 irreducible k-points) to 14 s (144 irreducible k-points) on 4 vCPUs (AMD EPYC), summing to 47 s.", "Together these used 25 vCPU-minutes."]}}